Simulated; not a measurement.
{"formula": "GdPt", "space_group": "Pnma", "property": "relaxed structure and ground state", "method": {"name": "PBEsol", "program": "dft", "in_general": "The crystal is relaxed with density functional theory in a plane-wave PAW code, using PBEsol, a GGA functional, with spin. DFT starts from a learned potential's guess (PET-MAD or PET-OMat) where that lies near the starting structure, and from the starting structure too where the guess goes far. A few collinear magnetic orders are tried wherever a moment survives, and the relaxation keeps the starting symmetry unless such an order lowers it. All this is at 0 K, for perfectly ordered crystals, without zero-point energy, spin–orbit coupling, a Hubbard U or long-range dispersion forces."}, "structure": {"cell": {"a": 7.012, "b": 4.492, "c": 5.549}, "sites": [["Gd", "4c", 0.182, 0.25, 0.1412], ["Pt", "4c", 0.0433, 0.25, 0.6547]], "relaxed_in": "PBEsol", "starting_structure": "a measured one from the Crystallography Open Database", "before_relaxation": {"space_group": "Pnma", "cell": {"a": 7.164, "b": 4.458, "c": 5.574}, "sites": [["Gd", "4c", 0.185, 0.25, 0.144], ["Pt", "4c", 0.04, 0.25, 0.653]]}}, "values": {"volume_Å3_per_atom": 21.85, "density_g_per_cm3": 13.39, "formation_energy_eV_per_atom": -1.182, "band_gap_eV": 0.0, "magnetic_order": "antiferromagnetic", "net_spin_moment_μB_per_formula_unit": 0.0, "largest_atomic_spin_moment_μB": 6.94}, "measured": ["Measured at an unlisted temperature: a = 7.164 Å, b = 4.458 Å and c = 5.574 Å (Acta Crystallographica 14, 946, 1961; COD 2310168). The relaxed volume is 1.8% smaller. In the measured cell, the relaxed fractional coordinates put every atom within 0.03 Å of its measured place."], "notes_on_the_results": {"notes": ["Relaxed GdPt: space group Pnma, 8 atoms in the primitive cell, 21.85 Å³ per atom, 13.39 g/cm³", "Neighbours: Gd has 7 Pt at 2.87 to 3.02 Å and 8 Gd (4 at 3.69, 2 at 3.71 and 2 at 3.74 Å). Pt has 7 Gd at 2.87 to 3.02 Å and 2 Pt at 2.89 Å.", "Formation energy: −1.182 eV per atom, from hcp Gd (space group P6_3/mmc, antiferromagnetic in PBEsol, unlike the real metal) and fcc Pt (space group Fm-3m).", "Magnetism: undecided, since the lowest states are too close to rank with confidence. One has a net moment of 7.1 μB per formula unit, and the results here are for another, which is antiferromagnetic, with no net moment. Spins are opposed in 2/3 of the Gd–Gd pairs at 3.70 Å and in all at 3.74 Å. The spins form alternating (010) layers, 2.2 Å apart. The moments within atomic spheres, whose radii are about 0.4 of each atom's shortest bond and so grow with it, are Gd ±6.94 μB.", "This is the lowest state found from 13 collinear starts. On the structure relaxed from parallel spins, rougher runs with fewer k-points give the states these energies in meV per Gd, by the share of Gd–Gd pairs that are opposed: this order (all at 3.69 Å, none at 3.73 Å, all at 3.75 Å and none at 5.56 Å), −0.5; all at 3.69 Å, all at 3.73 Å, none at 3.75 Å and none at 5.56 Å, −0.4; half at 3.69 Å, all at 3.73 Å, half at 3.75 Å and none at 5.56 Å, −0.1; parallel, 0. With each relaxed and with the full k-points, this state lies 2.4 meV per Gd below parallel spins. The list leaves out further states, from +0.3 up.", "Band gap (PBEsol): none, so it is a metal. The density of states at the Fermi level, averaged over about 0.1 eV, is 0.60 per eV per atom."]}, "run_times": {"this_calculation": ["PBEsol single point, 9 runs (8 atoms, spin-polarised): from 10 s (48 k-points) to 44 s (480 k-points) on 4 vCPUs, summing to 3.2 min.", "PBEsol single point, 9 runs (spin-polarised): from 7 s (16 atoms, 96 k-points, light settings) to 20 s (8 atoms, 480 k-points) on 16 vCPUs (AMD EPYC), summing to 1.8 min.", "PBEsol relaxation, 3 runs (8 atoms, spin-polarised): from 10 s (200 k-points, 5 steps) to 46 s (480 k-points, 4 steps) on 16 vCPUs (AMD EPYC), summing to 80 s.", "PBEsol single point with band energies (8 atoms, 480 k-points, bands at 240 k-points, spin-polarised): 23 s on 16 vCPUs (AMD EPYC).", "Together these used 69 vCPU-minutes."]}}